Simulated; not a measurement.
{"material": "amorphous Dy₀.₇Si₀.₃O₁.₆₅ on 4H-SiC", "family": "amorphous insulators on GaN and silicon carbide", "design": {"channel": "4H-SiC", "host": "Dy", "guest": "Si", "share": 0.3, "nitrogen": 0}, "what": "one cell of amorphous Dy₀.₇Si₀.₃O₁.₆₅", "formula": "Dy28O66Si12", "method": "Quenched from the melt with the learned potential PET-MAD, which also gave the vibrations, and relaxed with its cell in r²SCAN (our DFT code). The gap with vibrations is from one snapshot, so its difference from the gap at rest is noisy. A gap is at Γ. It passes over one filled level for every 20 anions, and up to as many empty ones that are spread over fewer than ten atoms. The optical permittivity is from r²SCAN in VASP.", "check_against_measurements": {"summary": "Barriers for holes were compared with 18 photoemission values from three groups, mostly of simple oxides on GaN. A change of insulator within one group's values was 0.63 eV off, against 1.03 eV for predicting no change, but among the metal oxides alone it was hardly better than predicting no change. Barriers for electrons failed the same check (1.6 eV off, no better than no change), and oxynitrides, the interface's own dipole and the other properties are unchecked.", "properties": {"barrier for holes": {"bar": "missed, with an error in a change of 0.63 eV, where 0.5 was allowed and predicting no change gives 1.03", "least_change_taken_as_resolved": "0.65 eV"}}, "failed": {"barrier for electrons": "an error in a change of 1.63 eV, against a bar of 0.50 and 1.60 for predicting no change"}}, "known_limit": "Against 12 measured cases on GaN and SiC, ten of this method's conduction edges were within about 0.8 eV, as often high as low. MgO's was about 3 eV too low, and that of an oxide of Al and Ti 1.5 eV too high. So a change in the barrier for electrons between insulators was no better than predicting none. Where our DFT code holds a lanthanide's 4f shell in the core, it uses pslibrary's PAW files with an added f projector. That projector was set by agreement with VASP, so a repeat in VASP isn't wholly independent.", "caveats": ["The learned potential treated Dy as Y. DFT has Dy with its 4f shell in the core, so the edges leave out any 4f levels.", "By our own rule, a cell is partly crystallised if its cations' strongest Bragg peak is over half a perfect crystal's. Glassy ones have 0.15 to 0.4 of it, and some lie between.", "The hybrid's gaps of these glasses can miss those of real films by about 2 eV either way. Silica's is 9.9 eV against a measured 8.9 (Afanas'ev and Stesmans, 2000), and MgO's barriers on GaN are 2.3 eV for holes and 0.1 for electrons, against a measured 1.2 and 2.8 (Supardan and colleagues, 2019)."], "quench_ps": 14.1, "partly_crystallised": false, "density_g_cm3": 6.727, "optical_permittivity_zz": 3.36, "gap_ev": {"r2scan": 4.339, "hse06": 5.393, "dielectric_dependent_pbe0": 6.576, "dielectric_dependent_pbe0_with_vibrations": 6.388}, "cations": {"Dy": {"anions_around": 6.679, "median_bond_angstrom": 2.314}, "Si": {"anions_around": 4.0, "median_bond_angstrom": 1.631}}, "largest_force_left_ev_angstrom": 0.031, "structure_from_learned_potential": {"lattice_angstrom": [[11.516, 0.0, 0.0], [0.0, 11.516, 0.0], [0.0, 0.0, 11.516]], "sites_fractional": [["O", 0.1311, 0.8311, 0.9177], ["Dy", 0.2189, 0.2042, 0.553], ["Dy", 0.8941, 0.7548, 0.3822], ["Si", 0.2117, 0.7599, 0.8224], ["Dy", 0.7274, 0.9613, 0.7065], ["Dy", 0.7817, 0.4041, 0.8417], ["O", 0.7642, 0.7706, 0.7167], ["O", 0.1235, 0.6682, 0.7612], ["O", 0.1754, 0.4332, 0.8438], ["O", 0.5248, 0.3364, 0.1762], ["O", 0.6534, 0.6196, 0.0646], ["O", 0.4823, 0.8651, 0.2987], ["Si", 0.7614, 0.0122, 0.165], ["Si", 0.0253, 0.3233, 0.1542], ["O", 0.9292, 0.7471, 0.9769], ["Si", 0.7155, 0.0159, 0.437], ["Dy", 0.1745, 0.487, 0.6616], ["Dy", 0.6467, 0.7005, 0.572], ["Dy", 0.9219, 0.6821, 0.7819], ["Dy", 0.2658, 0.782, 0.5506], ["O", 0.5432, 0.0037, 0.6541], ["O", 0.507, 0.2232, 0.5893], ["O", 0.7327, 0.4006, 0.0359], ["O", 0.2193, 0.8912, 0.3805], ["O", 0.2719, 0.6042, 0.5607], ["Dy", 0.3788, 0.0138, 0.7608], ["Dy", 0.0712, 0.4638, 0.3613], ["O", 0.7332, 0.8802, 0.4776], ["O", 0.0987, 0.0939, 0.9548], ["Si", 0.8906, 0.5078, 0.5635], ["O", 0.6058, 0.5101, 0.6127], ["O", 0.7112, 0.1233, 0.0887], ["Si", 0.0973, 0.9376, 0.4458], ["O", 0.7322, 0.2932, 0.7002], ["O", 0.4068, 0.2179, 0.3219], ["Dy", 0.1924, 0.712, 0.2452], ["O", 0.5753, 0.4476, 0.8396], ["Dy", 0.0247, 0.0821, 0.2535], ["Dy", 0.5379, 0.0004, 0.9998], ["O", 0.5745, 0.0516, 0.4325], ["O", 0.8763, 0.0514, 0.7691], ["O", 0.028, 0.5233, 0.5381], ["O", 0.8454, 0.3886, 0.5035], ["Dy", 0.9109, 0.0955, 0.9518], ["Dy", 0.4364, 0.2905, 0.8052], ["O", 0.655, 0.2624, 0.3419], ["O", 0.11, 0.6411, 0.0635], ["O", 0.6643, 0.9189, 0.8762], ["O", 0.3078, 0.8011, 0.1132], ["Dy", 0.6551, 0.3391, 0.5327], ["O", 0.2847, 0.1854, 0.7424], ["O", 0.2729, 0.8457, 0.7308], ["O", 0.2043, 0.0864, 0.2062], ["O", 0.4007, 0.5935, 0.0703], ["O", 0.0851, 0.8548, 0.134], ["O", 0.774, 0.0976, 0.5362], ["O", 0.8226, 0.6245, 0.5155], ["Dy", 0.2328, 0.4988, 0.0048], ["O", 0.4665, 0.7961, 0.5302], ["Dy", 0.3474, 0.5058, 0.4193], ["Dy", 0.753, 0.2847, 0.1743], ["O", 0.3083, 0.6912, 0.9036], ["O", 0.8873, 0.5064, 0.7053], ["O", 0.1067, 0.0793, 0.457], ["Dy", 0.3302, 0.24, 0.1401], ["O", 0.0824, 0.8529, 0.5545], ["O", 0.2206, 0.381, 0.4903], ["O", 0.3969, 0.4619, 0.7073], ["O", 0.4088, 0.0726, 0.1276], ["O", 0.0648, 0.281, 0.2841], ["O", 0.0378, 0.6517, 0.3317], ["Dy", 0.1211, 0.2549, 0.8485], ["Si", 0.5216, 0.3019, 0.3142], ["Dy", 0.2249, 0.9734, 0.0449], ["Si", 0.5005, 0.0884, 0.5499], ["O", 0.5802, 0.677, 0.3785], ["O", 0.9467, 0.4398, 0.1764], ["O", 0.8933, 0.9954, 0.1242], ["O", 0.2287, 0.5121, 0.2681], ["O", 0.9249, 0.2688, 0.8603], ["O", 0.3631, 0.0578, 0.5215], ["O", 0.3636, 0.9469, 0.9261], ["O", 0.8022, 0.5916, 0.8928], ["O", 0.3762, 0.3543, 0.986], ["Dy", 0.6204, 0.7465, 0.1972], ["Dy", 0.5437, 0.4639, 0.0351], ["Dy", 0.6548, 0.7316, 0.8889], ["Si", 0.521, 0.5238, 0.7271], ["O", 0.3486, 0.6954, 0.3651], ["O", 0.5386, 0.6617, 0.7529], ["O", 0.9339, 0.2199, 0.12], ["O", 0.8025, 0.7056, 0.2287], ["O", 0.499, 0.1309, 0.865], ["O", 0.1389, 0.3342, 0.0697], ["Dy", 0.367, 0.0189, 0.3143], ["Dy", 0.8442, 0.5892, 0.0835], ["O", 0.7689, 0.0431, 0.3059], ["O", 0.6693, 0.914, 0.1369], ["Dy", 0.8925, 0.2064, 0.6591], ["Si", 0.3845, 0.7276, 0.0229], ["Si", 0.4691, 0.7632, 0.394], ["Si", 0.0577, 0.7689, 0.0275], ["O", 0.0757, 0.2673, 0.6612], ["O", 0.5077, 0.409, 0.403], ["O", 0.9883, 0.9226, 0.3569], ["O", 0.5104, 0.7876, 0.0117]]}, "structure_after_r2scan": {"lattice_angstrom": [[10.919, 0.019, -0.084], [0.019, 12.135, -0.116], [-0.084, -0.116, 11.074]], "sites_fractional": [["O", 0.1161, 0.8267, 0.9213], ["Dy", 0.2121, 0.2331, 0.5375], ["Dy", 0.9064, 0.7754, 0.3809], ["Si", 0.2124, 0.7757, 0.8198], ["Dy", 0.7183, 0.9483, 0.6986], ["Dy", 0.805, 0.392, 0.8173], ["O", 0.7573, 0.7675, 0.7153], ["O", 0.1293, 0.6839, 0.7444], ["O", 0.1408, 0.4448, 0.8697], ["O", 0.5423, 0.3186, 0.1482], ["O", 0.6691, 0.6132, 0.0571], ["O", 0.481, 0.8652, 0.3076], ["Si", 0.774, 0.0085, 0.1528], ["Si", 0.0496, 0.3149, 0.1752], ["O", 0.8958, 0.7508, 0.9614], ["Si", 0.7159, 0.0084, 0.42], ["Dy", 0.1889, 0.4978, 0.6849], ["Dy", 0.6333, 0.6762, 0.5846], ["Dy", 0.9264, 0.6716, 0.7457], ["Dy", 0.2083, 0.758, 0.5489], ["O", 0.5324, 0.0488, 0.6795], ["O", 0.5247, 0.2471, 0.5865], ["O", 0.7503, 0.3973, 0.0246], ["O", 0.2166, 0.9189, 0.443], ["O", 0.3021, 0.6081, 0.5884], ["Dy", 0.3437, 0.0229, 0.7644], ["Dy", 0.0706, 0.4746, 0.3792], ["O", 0.7271, 0.8755, 0.4152], ["O", 0.1341, 0.0945, 0.9412], ["Si", 0.8664, 0.533, 0.539], ["O", 0.5395, 0.5059, 0.5854], ["O", 0.718, 0.1058, 0.0647], ["Si", 0.0772, 0.9544, 0.4813], ["O", 0.7744, 0.2859, 0.6542], ["O", 0.4128, 0.212, 0.297], ["Dy", 0.1866, 0.7004, 0.2381], ["O", 0.595, 0.422, 0.8167], ["Dy", 0.0112, 0.0983, 0.2825], ["Dy", 0.5303, 0.9794, 0.0057], ["O", 0.5732, 0.0573, 0.4391], ["O", 0.8714, 0.0339, 0.7746], ["O", 0.0042, 0.5393, 0.5964], ["O", 0.8575, 0.4446, 0.4299], ["Dy", 0.9336, 0.091, 0.9484], ["Dy", 0.4553, 0.2767, 0.7983], ["O", 0.6652, 0.2662, 0.3368], ["O", 0.0802, 0.6352, 0.0545], ["O", 0.6467, 0.9099, 0.867], ["O", 0.3034, 0.7895, 0.1132], ["Dy", 0.6674, 0.3658, 0.5172], ["O", 0.2867, 0.2022, 0.7309], ["O", 0.2519, 0.8614, 0.7182], ["O", 0.1879, 0.0624, 0.2309], ["O", 0.4003, 0.5912, 0.0618], ["O", 0.0639, 0.8289, 0.1456], ["O", 0.7887, 0.0587, 0.5356], ["O", 0.826, 0.6591, 0.5087], ["Dy", 0.2264, 0.484, 0.0394], ["O", 0.4881, 0.8021, 0.5482], ["Dy", 0.3682, 0.5292, 0.4272], ["Dy", 0.7485, 0.2676, 0.1528], ["O", 0.3186, 0.7064, 0.8888], ["O", 0.7715, 0.5086, 0.646], ["O", 0.0705, 0.0898, 0.5102], ["Dy", 0.3606, 0.2119, 0.0928], ["O", 0.0271, 0.8589, 0.5684], ["O", 0.2224, 0.4117, 0.4959], ["O", 0.3795, 0.4504, 0.7471], ["O", 0.3973, 0.0371, 0.1376], ["O", 0.0779, 0.2844, 0.3171], ["O", 0.0742, 0.6691, 0.3958], ["Dy", 0.1339, 0.2679, 0.852], ["Si", 0.5246, 0.2985, 0.2952], ["Dy", 0.2158, 0.9576, 0.0624], ["Si", 0.5034, 0.1171, 0.5567], ["O", 0.5591, 0.668, 0.3784], ["O", 0.9906, 0.4381, 0.1764], ["O", 0.9171, 0.0026, 0.1231], ["O", 0.2269, 0.5222, 0.2598], ["O", 0.9323, 0.2478, 0.8571], ["O", 0.3594, 0.0982, 0.5213], ["O", 0.3534, 0.9332, 0.9224], ["O", 0.8657, 0.5553, 0.8708], ["O", 0.3789, 0.3613, 0.9729], ["Dy", 0.6406, 0.7414, 0.2072], ["Dy", 0.5532, 0.4651, 0.0197], ["Dy", 0.679, 0.7382, 0.9011], ["Si", 0.5099, 0.5093, 0.7304], ["O", 0.3296, 0.7151, 0.3836], ["O", 0.5552, 0.6303, 0.7771], ["O", 0.9474, 0.2227, 0.1324], ["O", 0.83, 0.6875, 0.2264], ["O", 0.4538, 0.1412, 0.9223], ["O", 0.1693, 0.3082, 0.0886], ["Dy", 0.3647, 0.0188, 0.331], ["Dy", 0.8667, 0.5645, 0.0734], ["O", 0.7692, 0.0605, 0.2926], ["O", 0.6903, 0.9028, 0.1338], ["Dy", 0.9151, 0.1672, 0.6511], ["Si", 0.388, 0.7209, 0.0207], ["Si", 0.4645, 0.7728, 0.4071], ["Si", 0.0309, 0.7612, 0.0233], ["O", 0.0748, 0.2874, 0.6602], ["O", 0.5044, 0.4102, 0.3699], ["O", 0.9865, 0.9413, 0.3639], ["O", 0.5204, 0.7799, 0.0244]]}, "run_times": ["r²SCAN and HSE06 on the channel's crystal in our DFT code (8 atoms): 8 s on 16 vCPUs (Intel Xeon).", "melt, quench and vibrations of the glass with PET-MAD, 6 runs (106 atoms): 1,782 to 1,989 s each on 4 vCPUs (AMD EPYC).", "r²SCAN relaxation of the glass in our DFT code, 6 runs (106 atoms): 130 to 614 s each on 16 vCPUs (AMD EPYC, Intel Xeon).", "levels of the glass in our DFT code, once with HSE06 and twice with dielectric-dependent PBE0, 6 runs (106 atoms): 234 to 644 s each on 16 vCPUs (AMD EPYC, Intel Xeon).", "melt and quench of the insulator on the channel with PET-MAD, 10 runs (278 atoms): 662 to 10,137 s each on 16 vCPUs (AMD EPYC, Intel Xeon).", "r²SCAN relaxation of the stack in our DFT code, 10 runs (374 atoms): 207 to 445 s each on 16 vCPUs (AMD EPYC, Intel Xeon)."]}